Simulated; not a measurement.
{"formula": "ZrTe", "space_group": "P-6m2", "property": "orbital make-up of the electronic states", "method": {"name": "r²SCAN, with Löwdin's projections of the states", "program": "our DFT code", "known_error": "In our tests on 61 crystals, our DFT code and VASP agreed within 0.05 eV on a centre and 1 point on a share nine times in ten, but another choice of orbitals often changes a share by 10 to 60% of itself, and typically moves a centre by 0.1 eV, or by 0.3 for an early metal's d and 0.7 for a metal's p."}, "notes": ["Our DFT code projects the states on free atoms' orbitals, made orthogonal by Löwdin's method, and our own script averages over energy, so counts and shares are approximate.", "A shell's centre is the mean energy of the middle 80% of its filled states, over all its element's atoms, and its marks are the means around their 10% and 90% points. Its count includes its share of the bonds, so a formally empty shell has one too.", "Energies are from the Fermi level, and states are counted down to −17 eV. A shell may have gaps between its marks, so its centre is a mean and needn't be a level. Weight in a distant band can pull a mark far out, and the centre too.", "Densities of states are of both spins, and are converged to about 5%, except beside narrow peaks and in dips. Those at the Fermi level are averaged over about 0.1 eV, so beside a steep edge they take in its tail.", "The rest of the states lies in shells that aren't named, such as most elements' outer s, or in no orbital, as between the atoms. Most metals' empty p shells aren't projected on, so their neighbours' counts and shares take in part of that weight.", "These states are calculated without spin–orbit coupling, which would split Te 5p."], "caution": "The crystal's structure or ground state is in some doubt; see the notes after the results.", "values": {"filled_shells": {"Zr 4d": {"electrons_per_atom": 3.3, "centre_eV": -2.54, "lower_mark_eV": -7.3, "upper_mark_eV": -0.6}, "Te 5s": {"electrons_per_atom": 1.6, "centre_eV": -12.7, "lower_mark_eV": -13.4, "upper_mark_eV": -11.5}, "Te 5p": {"electrons_per_atom": 4.3, "centre_eV": -4.46, "lower_mark_eV": -6.1, "upper_mark_eV": -2.8}}, "states_at_the_fermi_level_per_eV_per_atom": 0.12, "mean_states_per_eV_per_atom_in_ranges_from_the_fermi_level": {"−1.5 to 0 eV": 0.62, "−0.3 to 0 eV": 0.13, "0 to 0.3 eV": 0.16, "0 to 1.5 eV": 0.64}, "shares_at_the_fermi_level_percent": {"Zr 4d": 95, "Te 5p": 1, "the rest": 3}, "states_at_the_fermi_level_per_eV_per_atom_of_its_element": {"Zr 4d": 0.24, "Te 5s": 0.0, "Te 5p": 0.003}}, "structure": {"cell": {"a": 3.806, "c": 3.869}, "sites": [["Zr", "1a", 0, 0, 0], ["Te", "1d", "1/3", "2/3", 0.5]], "relaxed_in": "r²SCAN", "starting_structure": "a measured one from the Crystallography Open Database"}, "ground_state": {"method": "r²SCAN", "program": "our DFT code", "energy_above_hull_meV_per_atom": 0, "magnetic_order": "none"}, "notes_on_the_results": {"notes": ["Within 1.5 eV of the Fermi level the density of states, per eV and atom and averaged over about 0.1 eV, is highest (1.66) at −0.95 eV. It stays above half of that from −1.08 to −0.68 eV. Within 1.5 eV of the Fermi level it is lowest (0.11) at −0.05 eV.", "The remaining notes are on the crystal's structure and ground state.", "The ground state's bands, in r²SCAN, touch or overlap only slightly, and that functional can close a real gap."]}, "run_times": {"this_property": ["Our DFT code, r²SCAN single point with density of states (2 atoms, 1,089 k-points, 6,800-point k-mesh for the density of states): 11 s on 4 vCPUs (AMD EPYC)."]}}